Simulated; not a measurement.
{"formula": "Gd3Ga5O12", "space_group": "Ia-3d", "property": "sound speeds, the Debye temperature, and rough estimates of the thermal conductivity", "method": {"name": "Christoffel's equation for sound, starting from the crystal as relaxed in BLYP", "program": "dft", "run_in": "BLYP", "by_quantity": ["Debye temperature, longitudinal speed of sound, transverse speed of sound: BLYP, from the elastic constants"], "in_general": "The elastic constants, from strained cells in the ground state's own method, give the speeds and the Debye temperature. Cahill's model gives the conductivity of a glass, and Slack's formula a rough one for the crystal, with no scattering calculated and the anharmonicity guessed from Poisson's ratio. In our test on 51 measured crystals, with r²SCAN's elastic constants, Slack's was typically off by a factor of 2.6, either way. The ground state's own program gives the stresses. Our own scripts fit the elastic constants to them, and apply the published formulas."}, "structure": {"cell": {"a": 12.636}, "sites": [["Gd", "24c", 0.125, 0, 0.25], ["Ga", "16a", 0, 0, 0], ["Ga", "24d", 0.375, 0, 0.25], ["O", "96h", 0.0277, 0.0535, 0.6501]], "relaxed_in": "BLYP", "starting_structure": "a measured one from the Crystallography Open Database"}, "values": {"longitudinal_sound_speed_of_a_polycrystal_in_km/s": 6.01, "shear_sound_speed_of_a_polycrystal_in_km/s": 3.35, "Debye_mean_of_the_sound_speeds_in_km/s": 3.73, "highest_sound_speed_in_any_direction_in_km/s": 6.08, "lowest_sound_speed_in_any_direction_in_km/s": 3.21, "acoustic_impedance_of_a_polycrystal_in_MRayl": 40.0, "Debye_temperature_from_the_elastic_constants_in_K": 477, "least_lattice_thermal_conductivity_at_300_K_by_Cahill's_model_in_W/(m_K)": 1.11, "lattice_thermal_conductivity_at_300_K_by_Slack's_formula_in_W/(m_K)": 2.8}, "notes_on_the_results": {"notes": ["Sound, from the elastic constants by the DFT code's BLYP: in a polycrystal 6.01 km/s lengthwise and 3.35 in shear, from a bulk modulus of 141 GPa, a shear modulus of 74.9 GPa and a density of 6.67 g/cm³. Its acoustic impedance is 40.0 MRayl.", "The three waves' speeds in km/s are 5.91, 3.45 and 3.45 along a. Over all directions they range from 3.21 to 6.08.", "Debye temperature: 477 K, from a mean speed of 3.73 km/s, which is over the single crystal's directions and weights the slowest waves most.", "Cahill's model gives 1.11 W/(m K) at 300 K for the conductivity that its lattice would have as a glass, which is roughly the least that it could have.", "Slack's formula gives 2.8 W/(m K) at 300 K, for 80 atoms in the primitive cell and a Grüneisen parameter of 1.62, which is only guessed from Poisson's ratio, 0.27. No scattering of phonons was calculated."]}, "run_times": {"this_calculation": ["BLYP relaxation in a fixed cell for the elastic constants, 5 runs (80 atoms, 3×3×3 k-mesh, spin-polarised): from 6.2 min (3 steps) to 41 min (6 steps) on 16 vCPUs (Intel Xeon), summing to 2.2 h."]}}